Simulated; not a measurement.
{"formula": "Ti3N", "space_group": "R-3c", "property": "surface energy and work function", "of": {"face": "(1 1 -2 3)", "termination": "half a plane of N, with 2 Ti at 0.91 Å beneath it as cut"}, "method": {"name": "r²SCAN on a slab", "program": "dft", "known_error": "In our r²SCAN tests, work functions were 0.2 eV too low on average and up to 0.7 (37 faces of 16 crystals), and five elements' mean surface energies within 21% of measurement; compounds' are untested."}, "notes": ["The surface stress is rough: in our test on one face of a metal, it went from 0.8 to 1.9 N/m with the mesh and the thickness.", "The cut leaves half of one plane on each side, and a face that ends in a whole plane can have very different values.", "The cut breaks 43.2 Ti–Ti (2.91 to 3.08 Å) and 10.3 Ti–N (2.07 Å) bonds per nm², for the two new faces together.", "The slab is bare and stoichiometric. A learned potential (PET-OMat) chose its cut and starting positions, from which r²SCAN relaxed it. A reconstruction may have been missed, and no other thickness was tried."], "caution": "The crystal's structure or ground state is in some doubt; see the notes after the results.", "values": {"surface_energy_J_per_m2": 2.23, "work_function_eV": 4.04, "tensile_surface_stress_averaged_over_directions_N_per_m": 1.1, "outer_atoms_move_out_from_slab_middle_A": {"N": -0.78}}, "structure": {"cell": {"a": 5.131, "c": 14.483}, "sites": [["Ti", "18e", 0.3463, 0, 0.25], ["N", "6b", 0, 0, 0]], "relaxed_in": "r²SCAN", "starting_structure": "a calculated one, made by putting other elements into a structure from the Materials Project or the Crystallography Open Database and relaxing it with the learned potential PET-OMat", "slab": {"atoms": 80, "thickness_A": 11.3, "surface_cell": {"a": 8.89, "b": 11.33, "gamma": 105.2}}}, "ground_state": {"method": "r²SCAN", "program": "dft", "energy_above_hull_meV_per_atom": 27, "magnetic_order": "none"}, "notes_on_the_results": {"notes": ["Another cut of this face gives 2.25 J/m², as the mean of its two sides.", "The remaining notes are on the crystal's structure and ground state.", "Another structure of this formula, one from Alexandria in space group P6_322, lies 13 meV per atom below the crystal."]}, "run_times": {"this_property": ["The learned potential PET-OMat, first guess at the structure, which DFT may not use (8 atoms): 10 s on 4 vCPUs (AMD EPYC).", "The learned potential PET-OMat, screening and relaxations of candidate slabs, 3 runs (at most 112 atoms): from 33 s (1 face) to 2.9 min (13 faces) on 16 vCPUs (AMD EPYC), summing to 4.1 min.", "r²SCAN relaxation in a fixed cell, 3 runs (cell with vacuum): from 60 s (56 atoms, 24 k-points, 7 steps) to 2.9 min (80 atoms, 20 k-points, 7 steps) on 16 vCPUs (AMD EPYC), summing to 5.5 min.", "r²SCAN single point, 3 runs: from 96 s (16 atoms, 1,015 k-points) to 2.3 min (40 atoms, 70 k-points, cell with vacuum) on 16 vCPUs (AMD EPYC), summing to 6.2 min.", "r²SCAN single point, 3 runs: from 70 s (8 atoms, 1,936 k-points) to 4.2 min (56 atoms, 44 k-points, cell with vacuum) on 4 vCPUs (Intel Xeon), summing to 8.9 min.", "r²SCAN relaxation in a fixed cell (24 atoms, 64 k-points, cell with vacuum, 5 steps): 58 s on 16 vCPUs (Intel Xeon).", "r²SCAN relaxation in a fixed cell (48 atoms, 40 k-points, cell with vacuum, 6 steps): 6 s on one H100 GPU.", "r²SCAN single point, 2 runs: 21 s (8 atoms, 1,694 k-points) and 92 s (24 atoms, 121 k-points, cell with vacuum) on 4 vCPUs.", "r²SCAN single point (48 atoms, 77 k-points, cell with vacuum): 77 s on 16 vCPUs (AMD EPYC).", "r²SCAN single point (16 atoms, 1,078 k-points): 4 s on one H100 GPU.", "Together these used 5.5 vCPU-hours and 10 s of an H100.", "These runs were for 5 cuts of its faces together."]}}